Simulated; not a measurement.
{"formula": "Ni2TaAl", "space_group": "Fm-3m", "property": "relaxed structure and ground state", "method": {"name": "PBEsol", "program": "dft", "in_general": "The crystal is relaxed with density functional theory in a plane-wave PAW code, using PBEsol, a GGA functional, with spin. DFT starts from a learned potential's guess (PET-MAD or PET-OMat) where that lies near the starting structure, and from the starting structure too where the guess goes far. A few collinear magnetic orders are tried wherever a moment survives, and the relaxation keeps the starting symmetry unless such an order lowers it. All this is at 0 K, for perfectly ordered crystals, without zero-point energy, spin–orbit coupling, a Hubbard U or long-range dispersion forces."}, "structure": {"cell": {"a": 5.92}, "sites": [["Ni", "8c", 0.25, 0.25, 0.25], ["Ta", "4a", 0, 0, 0], ["Al", "4b", 0.5, 0.5, 0.5]], "relaxed_in": "PBEsol", "starting_structure": "a calculated one from the Materials Project", "before_relaxation": {"space_group": "Fm-3m", "cell": {"a": 5.935}, "sites": [["Ni", "8c", 0.25, 0.25, 0.25], ["Ta", "4a", 0, 0, 0], ["Al", "4b", 0.5, 0.5, 0.5]]}}, "values": {"volume_Å3_per_atom": 12.97, "density_g_per_cm3": 10.42, "formation_energy_eV_per_atom": -0.473, "band_gap_eV": 0.0, "magnetic_order": "none"}, "notes_on_the_results": {"notes": ["Relaxed Ni₂TaAl: space group Fm-3m, 4 atoms in the primitive cell, 12.97 Å³ per atom, 10.42 g/cm³", "Neighbours: Ni has 4 Al at 2.56 Å, 4 Ta at 2.56 Å and 6 Ni at 2.96 Å. Ta has 8 Ni at 2.56 Å and 6 Al at 2.96 Å. Al has 8 Ni at 2.56 Å and 6 Ta at 2.96 Å.", "Formation energy: −0.473 eV per atom, from ferromagnetic fcc Ni (space group Fm-3m), bcc Ta (space group Im-3m) and fcc Al (space group Fm-3m).", "Magnetism: no moments. No lower state came from starting with parallel spins.", "Band gap (PBEsol): none, so it is a metal. The density of states at the Fermi level, averaged over about 0.1 eV, is 0.54 per eV per atom."]}, "run_times": {"this_calculation": ["PBEsol single point, 4 runs (4 atoms): from 3 s (6×6×6 k-mesh, spin-polarised) to 10 s (9×9×9 k-mesh, spin-polarised, light settings) on 4 vCPUs, summing to 24 s.", "PBEsol relaxation, 2 runs (4 atoms): 6 s (16×16×16 k-mesh, 4 steps) and 14 s (9×9×9 k-mesh, 5 steps) on 4 vCPUs.", "PBEsol single point with band energies (4 atoms, 1,024 k-points, bands at 145 k-points): 14 s on 4 vCPUs (Intel Xeon).", "Together these used 3.9 vCPU-minutes."]}}